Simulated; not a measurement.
{"formula": "BiO(IO3)", "space_group": "Pca2_1", "property": "phonon spectrum", "method": {"name": "harmonic phonons by finite displacements in r²SCAN+rVV10", "program": "The DFT code for the forces and phonopy 4.13 for the dynamical matrices, with our own scripts for the force constants, their interpolation and the sums", "known_error": "In our tests of r²SCAN on insulators without moments, the highest optical frequency at Γ, without any longitudinal shift, was typically 1.3% from the measured one (91 crystals) and the entropy at 298 K 1.2% (62), with nine in ten within about 6 and 4%, but one soft polar mode was 30% too low. Those tests had phonopy's usual interpolation, and not this one, which hasn't been tested against measurement. It's least sure for the softest sound waves, which it can make too stiff or too soft, and so for the displacements, above all in layers, chains or molecules."}, "notes": ["The force constants are from frozen waves at 8 distinct wavevectors, on a superlattice that is at least 11 Å across.", "The LO–TO splitting is from Born charges and ε∞ found by perturbation theory with r²SCAN.", "The sums over the modes are given whether or not the crystal survives to each temperature, and leave out anharmonicity and thermal expansion.", "An instability between the calculated wavevectors could be missed, as could a weak one to a uniform strain.", "The Debye temperature is that of a Debye spectrum with the same mean frequency, and can lie far from the usual one, which rests on the sound waves.", "Wavevectors q are in the reciprocal axes of the conventional cell.", "The vibrations are calculated without spin–orbit coupling, which can shift them with such heavy atoms.", "The remaining notes are on the crystal's structure and ground state.", "Without spin–orbit coupling, a wide gap in r²SCAN+rVV10 of an oxide of Bi is typically within about 10% of the measured edge of absorption.", "With spin–orbit coupling a gap in r²SCAN+rVV10 is usually too narrow, so it needn't be nearer the real one than the gap without."], "caution": "Some of these results are doubtful; see the notes after them.", "values": {"has_imaginary_modes": false, "highest_frequency_cm-1": 784, "optical_frequencies_at_gamma_cm-1": [48, 60, 61, 62, 67, 70, 73, 81, 82, 85, 91, 94, 109, 118, 127, 130, 137, 137, 146, 152, 159, 159, 177, 178, 184, 186, 191, 197, 198, 209, 234, 245, 246, 247, 250, 251, 258, 281, 294, 297, 315, 323, 327, 356, 356, 374, 375, 376, 390, 397, 401, 404, 411, 415, 476, 488, 500, 624, 630, 649, 653, 679, 692, 694, 715, 727, 766, 772, 780], "frequencies_at_zone_boundary_cm-1": {"q = (0, 1/2, 0)": [26, 27, 41, 44, 45, 62, 65, 66, 67, 76, 82, 82, 84, 91, 94, 117, 124, 127, 134, 135, 142, 150, 151, 156, 169, 173, 179, 180, 184, 195, 197, 199, 211, 235, 245, 247, 250, 252, 254, 257, 279, 284, 308, 312, 325, 334, 355, 358, 369, 377, 389, 390, 399, 405, 408, 415, 419, 488, 500, 523, 624, 630, 653, 660, 682, 692, 692, 721, 766, 773, 775, 780], "q = (1/2, 1/2, 0)": [48, 48, 56, 56, 71, 71, 75, 75, 82, 82, 87, 87, 97, 97, 109, 109, 114, 114, 121, 121, 133, 133, 148, 148, 154, 154, 182, 182, 199, 199, 209, 209, 220, 220, 230, 230, 242, 242, 282, 282, 321, 321, 331, 331, 352, 352, 356, 356, 362, 362, 385, 385, 395, 395, 414, 414, 450, 450, 482, 482, 663, 663, 677, 677, 689, 689, 698, 698, 749, 749, 784, 784], "q = (1/2, 0, 0)": [51, 51, 56, 56, 72, 72, 74, 74, 80, 80, 86, 86, 96, 96, 107, 107, 114, 114, 122, 122, 137, 137, 147, 147, 152, 152, 183, 183, 199, 199, 213, 213, 221, 221, 225, 225, 241, 241, 282, 282, 320, 320, 333, 333, 352, 352, 357, 357, 362, 362, 383, 383, 394, 394, 414, 414, 451, 451, 482, 482, 663, 663, 678, 678, 689, 689, 697, 697, 749, 749, 784, 784], "q = (0, 1/2, 1/2)": [51, 51, 58, 58, 73, 73, 75, 75, 82, 82, 83, 83, 100, 100, 101, 101, 122, 122, 125, 125, 130, 130, 142, 142, 161, 161, 172, 172, 201, 201, 219, 219, 225, 225, 225, 225, 242, 242, 304, 304, 319, 319, 324, 324, 347, 347, 350, 350, 367, 367, 385, 385, 389, 389, 411, 411, 456, 456, 477, 477, 669, 669, 670, 670, 698, 698, 700, 700, 756, 756, 768, 768], "q = (0, 0, 1/2)": [52, 52, 57, 57, 75, 75, 76, 76, 79, 79, 81, 81, 99, 99, 107, 107, 121, 121, 122, 122, 132, 132, 142, 142, 161, 161, 171, 171, 201, 201, 211, 211, 224, 224, 233, 233, 248, 248, 302, 302, 316, 316, 325, 325, 348, 348, 349, 349, 366, 366, 381, 381, 400, 400, 406, 406, 460, 460, 475, 475, 669, 669, 670, 670, 691, 691, 706, 706, 756, 756, 768, 768], "q = (1/2, 0, 1/2)": [56, 56, 56, 56, 60, 60, 60, 60, 77, 77, 77, 77, 107, 107, 107, 107, 126, 126, 126, 126, 140, 140, 140, 140, 161, 161, 161, 161, 206, 206, 206, 206, 243, 243, 243, 243, 294, 294, 294, 294, 335, 335, 335, 335, 349, 349, 349, 349, 384, 384, 384, 384, 398, 398, 398, 398, 450, 450, 450, 450, 640, 640, 640, 640, 698, 698, 698, 698, 768, 768, 768, 768], "q = (1/2, 1/2, 1/2)": [56, 56, 56, 56, 60, 60, 60, 60, 78, 78, 78, 78, 106, 106, 106, 106, 128, 128, 128, 128, 137, 137, 137, 137, 162, 162, 162, 162, 206, 206, 206, 206, 243, 243, 243, 243, 294, 294, 294, 294, 337, 337, 337, 337, 347, 347, 347, 347, 385, 385, 385, 385, 398, 398, 398, 398, 450, 450, 450, 450, 640, 640, 640, 640, 698, 698, 698, 698, 768, 768, 768, 768]}, "dispersion_cm-1": {"(ζ, 0, 0)": {"ζ = 0": [0, 0, 0, 48, 61, 62, 67, 68, 70, 73, 81, 82, 89, 91, 94, 109, 118, 130, 132, 137, 137, 147, 152, 159, 159, 177, 178, 186, 186, 191, 197, 198, 209, 245, 246, 247, 250, 250, 258, 281, 294, 297, 314, 315, 327, 341, 356, 364, 374, 375, 376, 397, 401, 403, 404, 411, 420, 476, 489, 499, 630, 649, 653, 679, 692, 693, 715, 727, 736, 770, 772, 780], "ζ = 1/4*": [30, 34, 50, 60, 60, 67, 68, 72, 78, 79, 82, 84, 88, 93, 98, 106, 115, 129, 130, 135, 139, 146, 148, 149, 156, 162, 183, 186, 190, 194, 203, 206, 218, 229, 236, 240, 244, 247, 267, 287, 304, 307, 319, 321, 341, 351, 355, 361, 369, 371, 378, 388, 388, 408, 410, 419, 431, 463, 483, 495, 644, 661, 664, 681, 682, 694, 707, 721, 730, 763, 780, 782], "ζ = 1/2": [51, 51, 56, 56, 72, 72, 74, 74, 80, 80, 86, 86, 96, 96, 107, 107, 114, 114, 122, 122, 137, 137, 147, 147, 152, 152, 183, 183, 199, 199, 213, 213, 221, 221, 225, 225, 241, 241, 282, 282, 320, 320, 333, 333, 352, 352, 357, 357, 362, 362, 383, 383, 394, 394, 414, 414, 451, 451, 482, 482, 663, 663, 678, 678, 689, 689, 697, 697, 749, 749, 784, 784]}, "(0, ζ, 0)": {"ζ = 0": [0, 0, 0, 48, 60, 62, 62, 68, 70, 73, 81, 82, 85, 94, 109, 118, 119, 127, 130, 137, 137, 146, 153, 159, 159, 178, 180, 184, 186, 191, 197, 198, 209, 234, 245, 246, 249, 251, 255, 258, 281, 297, 301, 315, 323, 327, 356, 356, 374, 375, 390, 394, 397, 401, 411, 415, 418, 488, 499, 523, 624, 630, 653, 660, 679, 692, 694, 721, 766, 772, 776, 780], "ζ = 1/4*": [17, 17, 27, 45, 51, 62, 66, 67, 73, 73, 81, 82, 85, 94, 98, 117, 124, 126, 132, 136, 140, 149, 150, 157, 164, 177, 179, 182, 185, 194, 196, 199, 210, 235, 246, 246, 249, 251, 254, 258, 280, 289, 306, 313, 324, 331, 355, 358, 371, 376, 389, 391, 398, 405, 407, 417, 418, 488, 500, 523, 624, 630, 653, 660, 680, 692, 693, 721, 766, 772, 776, 780], "ζ = 1/2": [26, 27, 41, 44, 45, 62, 65, 66, 67, 76, 82, 82, 84, 91, 94, 117, 124, 127, 134, 135, 142, 150, 151, 156, 169, 173, 179, 180, 184, 195, 197, 199, 211, 235, 245, 247, 250, 252, 254, 257, 279, 284, 308, 312, 325, 334, 355, 358, 369, 377, 389, 390, 399, 405, 408, 415, 419, 488, 500, 523, 624, 630, 653, 660, 682, 692, 692, 721, 766, 773, 775, 780]}, "(0, 0, ζ)": {"ζ = 0": [0, 0, 0, 60, 61, 61, 62, 67, 70, 77, 82, 85, 86, 91, 94, 109, 118, 127, 130, 137, 137, 146, 152, 159, 160, 177, 183, 184, 186, 191, 197, 198, 221, 234, 246, 247, 250, 251, 256, 281, 282, 294, 315, 320, 323, 356, 356, 367, 374, 376, 382, 390, 397, 404, 411, 415, 434, 476, 488, 499, 624, 630, 649, 679, 689, 694, 715, 727, 744, 766, 773, 780], "ζ = 1/4*": [32, 33, 57, 61, 64, 64, 65, 71, 74, 74, 86, 89, 93, 96, 99, 115, 116, 118, 125, 136, 137, 143, 143, 149, 158, 167, 177, 181, 197, 200, 204, 205, 210, 232, 239, 244, 245, 260, 277, 292, 293, 297, 324, 324, 333, 353, 353, 357, 364, 382, 382, 389, 390, 405, 410, 413, 442, 468, 479, 492, 640, 644, 666, 682, 684, 696, 707, 731, 732, 766, 770, 775], "ζ = 1/2": [52, 52, 57, 57, 75, 75, 76, 76, 79, 79, 81, 81, 99, 99, 107, 107, 121, 121, 122, 122, 132, 132, 142, 142, 161, 161, 171, 171, 201, 201, 211, 211, 224, 224, 233, 233, 248, 248, 302, 302, 316, 316, 325, 325, 348, 348, 349, 349, 366, 366, 381, 381, 400, 400, 406, 406, 460, 460, 475, 475, 669, 669, 670, 670, 691, 691, 706, 706, 756, 756, 768, 768]}}, "density_of_states": {"bin_width_cm-1": 40, "percent_of_modes": [1, 12, 10, 12, 5, 7, 5, 5, 9, 7, 4, 4, 1, 0, 0, 0, 5, 5, 2, 4]}, "mean_frequency_cm-1": 304, "mean_frequency_by_element_cm-1": {"Bi": 99, "I": 202, "O": 381}, "debye_temperature_of_the_mean_frequency_K": 584, "widest_gap_cm-1": 100, "branch_groups": [{"branches": 60, "range_cm-1": [0, 523], "kinetic_energy_percent": {"O": 62, "Bi": 20, "I": 18}}, {"branches": 12, "range_cm-1": [623, 784], "kinetic_energy_percent": {"O": 90}}], "zero_point_energy_meV_per_atom": 56.6, "vibrational_free_energy_meV_per_atom": {"50 K": 56, "100 K": 53, "200 K": 39, "298 K": 17, "600 K": -89, "1000 K": -285}, "vibrational_entropy_J_per_K_mol_atoms": {"50 K": 3.0, "100 K": 8.4, "200 K": 17.9, "298 K": 25.4, "600 K": 40.8, "1000 K": 53.0}, "isochoric_heat_capacity_J_per_K_mol_atoms": {"50 K": 5.3, "100 K": 10.6, "200 K": 17.0, "298 K": 20.2, "600 K": 23.4, "1000 K": 24.4}, "isochoric_specific_heat_at_298_K_J_per_g_K": 0.302, "mean_on_site_force_constant_N_per_m": {"Bi": 164, "I": 562, "O": 176}, "rms_displacement_along_one_axis_at_298_K_Å": {"Bi": 0.085, "I": 0.078, "O": 0.111}, "rms_displacement_along_one_axis_at_0_K_Å": {"Bi": 0.032, "I": 0.034, "O": 0.064}, "rms_displacement_by_axis_at_298_K_Å": {"Bi": {"a": 0.084, "b": 0.085, "c": 0.087}, "I": {"a": 0.082, "b": 0.073, "c": 0.08}, "O": {"a": 0.115, "b": 0.109, "c": 0.11}}}, "structure": {"cell": {"a": 5.621, "b": 11.016, "c": 5.702}, "sites": [["Bi", "4a", 0.016, 0.1102, 0], ["I", "4a", 0.0021, 0.368, 0.4776], ["O", "4a", 0.1177, 0.2189, 0.3859], ["O", "4a", 0.1531, 0.7017, 0.227], ["O", "4a", 0.2398, 0.001, 0.7359], ["O", "4a", 0.2418, 0.4315, 0.1342]], "relaxed_in": "r²SCAN+rVV10", "starting_structure": "a measured one from the Crystallography Open Database"}, "ground_state": {"method": "r²SCAN+rVV10", "program": "dft", "energy_above_hull_meV_per_atom": 0, "magnetic_order": "none"}, "notes_on_the_results": {"notes": ["For the interpolation, each force constant, apart from the dipoles' part, which is summed by Ewald's method, is shared among its pair's periodic images, with weights that fall as the seventh power of their distance, and the shares are then adjusted to meet Born and Huang's conditions of rotational invariance and zero stress. That leaves the modes at the superlattice's own wavevectors as they were calculated.", "The optical frequencies at Γ are without the shift of the longitudinal modes, which takes none above the highest.", "The zone's boundary is listed only where a wave doubles the cell. The softest mode there has 78% of its kinetic energy on Bi and 12% on I, and moves the atoms mostly along a. Bi moves furthest.", "The displacements are rough, since they rest on long waves that slide layers, chains or molecules past one another.", "The dispersion's lines are in the reciprocal axes of the conventional cell, and run from Γ up to the wave that doubles the primitive cell. A point with * is interpolated, which is least sure for the lowest branches, and can make a real mode imaginary, or an imaginary one real. At ζ = 0 the longitudinal modes have their shift for that direction."]}, "run_times": {"this_property": ["r²SCAN+rVV10 single point (24 atoms, 64 k-points): 59 s on 4 vCPUs (AMD EPYC).", "r²SCAN+rVV10 single point, 165 runs: from 15 s (24 atoms, 64 k-points) to 77 s (48 atoms, 32 k-points) on 16 vCPUs (AMD EPYC), summing to 2.0 h.", "r²SCAN DFPT permittivity and Born charges with their ground state (24 atoms, 24 k-points, further k-points of its own for the field's response): 59 s on 16 vCPUs (Intel Xeon).", "phonopy, phonon spectrum and thermal properties from given force constants (24 atoms): 5 s on 4 vCPUs (AMD EPYC).", "phonopy, phonon spectrum and thermal properties from given force constants (24 atoms): 28 s on 1 vCPU (Intel Xeon).", "phonopy, phonon density of states from given force constants (24 atoms): 6 s on 1 vCPU (Intel Xeon).", "phonopy, phonon dispersion from given force constants (24 atoms): 1 s on 1 vCPU (Intel Xeon).", "Together these used 32 vCPU-hours."]}}